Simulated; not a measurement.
{"formula": "Ti4NbZn3", "space_group": "Pmmm", "property": "relaxed structure and formation energy", "method": {"name": "r²SCAN", "program": "dft", "known_error": "On alloys and other crystals with few anions or none in our tests, it missed measured formation enthalpies by 0.05 eV per atom and volumes by 1.5% on average. Its competing phases and elements may have used any of our builds. Put on one zero, their energies agreed within 0.13 meV per atom in nine of ten, but about one magnetic run in fifty ended in another state."}, "notes": ["A learned potential took the relaxation's first steps, and DFT finished it. No distortion of lower symmetry was looked for, except any that an order of spins or orbitals brings, so the crystal may be unstable against one.", "The hull is built from a list of measured and predicted phases of these elements, in the same method. Most of those were relaxed by a learned potential and then loosely by DFT, which in a few left the potential's cell as it was.", "In our tests the cohesive energies of 22 transition metals missed by 0.4 eV per atom on average, and a compound carries its elements' errors in proportion.", "The states at the Fermi level are averaged over about 0.1 eV.", "A label such as Ti1 counts that element's sites, in the structure's order.", "The formation energy is relative to ω-Ti (lower in r²SCAN than its usual form), bcc Nb and hcp Zn.", "Our list of phases has no other structure of this formula, so none was compared.", "r²SCAN can give a metal moments that are too large, or that the real one lacks, and can choose the wrong order."], "caution": "Some of these results are doubtful; see the notes after them.", "values": {"formation_energy_eV_per_atom": -0.172, "energy_above_hull_meV_per_atom": 27, "cohesive_energy_eV_per_atom": 3.87, "band_gap_eV": 0.0, "states_at_fermi_level_per_eV_per_atom": 0.7, "unenhanced_sommerfeld_coefficient_mJ_per_K2_per_mol_of_atoms": 1.65, "density_g_per_cm3": 6.27, "volume_Å3_per_atom": 15.92, "magnetic_order": "antiferromagnetic", "kind_of_order_is_decided_in_this_method": false, "net_moment_μB_per_formula_unit": 0.0, "dimensions_of_bonding": 3, "is_polar": false, "nearest_neighbours_Å": {"Ti–Zn": 2.74, "Ti–Nb": 2.82}, "neighbours": {"Ti1": "4 Zn at 2.75 Å, 4 Nb at 2.82 Å and 4 Ti (2 at 2.92, 1 at 2.98 and 1 at 3.22 Å)", "Ti2": "8 Zn (4 at 2.74 and 4 at 2.77 Å) and 4 Ti (1 at 2.91, 2 at 2.92 and 1 at 2.98 Å) [cuboctahedron]", "Nb": "8 Ti at 2.82 Å, 2 Nb at 2.92 Å and 2 Zn at 3.08 Å [cuboctahedron]", "Zn1": "8 Ti at 2.74 Å and 4 Zn (2 at 2.92 and 2 at 2.97 Å) [cuboctahedron]", "Zn2": "8 Ti (4 at 2.75 and 4 at 2.77 Å), 3 Zn (2 at 2.92 and 1 at 2.97 Å) and 1 Nb at 3.08 Å [cuboctahedron]"}, "lowest_mixture_of_other_formulas": [{"formula": "TiZn", "space_group": "P4/mmm", "share_of_atoms": 0.5, "formation_energy_eV_per_atom": -0.263, "structure_is_by_analogy": true}, {"formula": "Ti2Zn", "space_group": "I4/mmm", "share_of_atoms": 0.375, "formation_energy_eV_per_atom": -0.18, "structure_is_from": "the Materials Project"}, {"formula": "Nb", "share_of_atoms": 0.125}], "energy_above_that_mixture_meV_per_atom": 27}, "structure": {"cell": {"a": 2.918, "b": 3.607, "c": 12.1}, "sites": [["Ti", "2q", 0, 0, 0.133], ["Ti", "2q", 0, 0, 0.3797], ["Nb", "1f", 0.5, 0.5, 0], ["Zn", "1h", 0.5, 0.5, 0.5], ["Zn", "2t", 0.5, 0.5, 0.2546]], "relaxed_in": "r²SCAN", "before_relaxation": {"source": "a calculated one from the Alexandria database", "space_group": "P4/mmm", "cell": {"a": 3.22, "c": 12.47}, "sites": [["Ti", "2g", 0, 0, 0.128], ["Ti", "2g", 0, 0, 0.3776], ["Nb", "1c", 0.5, 0.5, 0], ["Zn", "1d", 0.5, 0.5, 0.5], ["Zn", "2h", 0.5, 0.5, 0.2539]]}}, "notes_on_the_results": {"notes": ["The crystal's relaxation began in space group P4/mmm with 8 atoms in the primitive cell, and didn't keep that symmetry.", "The magnetic order is undecided, since a start with parallel spins from this structure ends lower.", "Against the structure on which the magnetic orders were first compared, the lowest one's relaxation strains the crystal by up to 11.0%.", "Relaxed from the crystal's structure, a start with parallel spins ends as low or lower, so the magnetic order is in doubt."]}, "run_times": {"relaxation_and_ground_state": ["The learned potential PET-MAD, first guess at the structure, which DFT may not use (8 atoms): 13 s on 4 vCPUs (AMD EPYC).", "r²SCAN single point, 23 runs: from 7 s (8 atoms, 256 k-points, light settings) to 45 s (16 atoms, 128 k-points, spin-polarised, light settings) on 4 vCPUs (AMD EPYC), summing to 7.1 min.", "r²SCAN single point, 7 runs (16 atoms, spin-polarised): from 9 s (128 k-points, light settings) to 31 s (384 k-points) on 16 vCPUs (AMD EPYC), summing to 2.1 min.", "r²SCAN relaxation (8 atoms, 288 k-points, 5 steps): 20 s on 4 vCPUs (AMD EPYC).", "r²SCAN relaxation, 10 runs (spin-polarised): from 11 s (8 atoms, 288 k-points, 5 steps) to 48 s (16 atoms, 144 k-points, 9 steps) on 16 vCPUs (AMD EPYC), summing to 4.7 min.", "r²SCAN single point with band energies (16 atoms, 384 k-points, bands at 187 k-points, spin-polarised): 63 s on 16 vCPUs (AMD EPYC).", "Together these used 2.6 vCPU-hours."]}}